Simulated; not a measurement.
{"material": "amorphous B₂O₃ on monolayer MoS₂", "family": "amorphous insulators on monolayer channels", "design": {"channel": "MoS2", "host": "B", "guest": null, "share": 0.4, "nitrogen": 0}, "what": "one periodic stack of amorphous B₂O₃ and monolayer MoS₂, with two interfaces", "formula": "Mo12B58H8O91S24", "method": "A stack is periodic, with one perfect trigonal prismatic sheet of 12 formula units between the two faces of a film of the insulator. The film was melted and quenched alone by the learned potential PET-MAD, with every mass set to 25 u, and four hydrogens on each face, which extra anions balance (two H₂O in an oxide). Restraints kept it within 21 Å, the anions apart, and each hydrogen on an anion near its face. That potential, with D3's dispersion, laid the sheet on the film and set the stack's height. Then r²SCAN+rVV10 relaxed its atoms for up to about eight steps at Γ, and r²SCAN at one other k-point lined up the sheet and the film's middle by the potentials at their atoms. The insulator's edges are medians over 6 cells of the glass alone, which PET-MAD quenched and r²SCAN relaxed. They are from PBE0 with 1/ε∞ of exact exchange, in one snapshot of PET-MAD's zero-point and 300 K vibrations. The sheet is cut from the 2H crystal, as r²SCAN+rVV10 relaxes that. Its edges are the free sheet's in HSE06, each moved as spin–orbit coupling moves r²SCAN's. The code is our DFT code, but for the crystal, the spin–orbit shifts and the glass's ε∞, which are VASP's. VASP is version 6.6.1, in our patched build r9 for the channel, and its unpatched build for the permittivity. Stacks and cells of the glass are tested by their structures, with limits of our own, and those that fail are left out of the means. A stack fails if its film flew apart in the melt, if its film is polarised, if it holds a molecule of N₂, or if it partly crystallised. A cell of the glass fails for either of the last two reasons, and also counts as partly crystallised if neighbouring cations' bond-order vectors q₆ overlap by over 0.5 on average. One with a bond between two anions is also run in r²SCAN on 2×2×2 k-points, and fails unless it has a gap of at least 0.5 eV there. Any that fail several tests are counted under only one. The method's own check against measurements was made without these tests. A film counts as polarised if its ions' formal charges, such as −2 for O, add up to a dipole of over 15 e Å, or if its potential varies by over 1 eV with depth. That potential is r²SCAN's at the atoms, less the bulk glass's, averaged over each of six layers 3 Å deep, and without the part that the two surfaces share in the median of this design's films. In 2 of the 6 cells of the glass that count, the relaxation stopped with a force of over 0.1 eV/Å left. The largest is 0.24 eV/Å. In 1 of the 6 cells of the glass that count, the conduction edge passes over a different number of empty levels in the snapshot than at rest, so its shift with the vibrations is partly a change of level.", "check_against_measurements": {"summary": "This method failed its check, against 20 barriers for holes by photoemission on MoS₂ and WS₂ of one or more layers. A change of insulator was 1.31 eV off (root mean square), where 0.5 was allowed and predicting no change gives 1.28. The values were 1.0 eV off, and the worst, one each of TiO₂ and ZnO, 2.5 eV. Three changes of channel on silica were 0.95 eV off, against 0.57. Six conduction edges by internal photoemission were from 0.4 eV too low to 1.4 eV too high. These figures are from before hydrogen was tethered to the anions in the melt. The channel's gap, which the barrier for electrons subtracts, is unchecked, as are the density, the permittivity and the bonds.", "properties": {}}, "caveats": ["A stack has a gap if r²SCAN gives it over 0.3 eV at its one k-point. The others are averaged in, and the mean is unsound if they are the majority.", "By our own rule, a cell is partly crystallised if its cations' strongest Bragg peak is over half a perfect crystal's. Glassy ones have 0.15 to 0.4 of it, and some lie between.", "The hybrid's gaps of these glasses can miss those of real films by about 2 eV either way. Silica's is 9.9 eV against a measured 8.9 (Afanas'ev and Stesmans, 2000).", "The quick quench leaves defects in some films, such as molecules of water, or silicon with under four anions."], "caution": "Some of these results are doubtful; see the notes after them.", "this_stack": {"electron_barrier_ev": 3.759, "hole_barrier_ev": 4.536, "r2scan_gap_at_one_k_point_ev": 2.127}, "mean_of_all_stacks": {"electron_barrier_ev": 3.7, "hole_barrier_ev": 4.595, "percent_with_a_gap": 100.0}, "stacks_in_the_mean": "9 of 16", "partly_crystallised": false, "strongest_bragg_peak_of_the_cations": 0.124, "closest_pair_across_without_hydrogen": {"atoms": "S–O", "angstrom": 3.04}, "hydrogens_on_no_anion": 0, "oxygens_with_two_or_more_hydrogens": 1, "quench_ps": 14.7, "structure_from_learned_potential": {"lattice_angstrom": [[11.0, 0.0, 0.0], [-5.5, 9.526, 0.0], [0.0, 0.0, 28.764]], "sites_fractional": [["Mo", 0.1815, 0.6782, 0.0555], ["S", 0.8492, 0.3452, 0.0019], ["S", 0.8483, 0.3456, 0.1097], ["Mo", 0.3487, 0.0111, 0.0551], ["S", 0.0153, 0.6775, 0.0013], ["S", 0.0149, 0.6788, 0.1094], ["Mo", 0.1834, 0.1782, 0.0554], ["S", 0.8489, 0.845, 0.0013], ["S", 0.8502, 0.8448, 0.1092], ["Mo", 0.3485, 0.5113, 0.0555], ["S", 0.0157, 0.1779, 0.0022], ["S", 0.0165, 0.1793, 0.1095], ["Mo", 0.5146, 0.8444, 0.0557], ["S", 0.1816, 0.5115, 0.0016], ["S", 0.1823, 0.5126, 0.1098], ["Mo", 0.5156, 0.3448, 0.0552], ["S", 0.1827, 0.0116, 0.001], ["S", 0.1824, 0.0113, 0.1089], ["Mo", 0.6824, 0.6779, 0.0555], ["S", 0.3491, 0.3451, 0.0012], ["S", 0.3499, 0.3455, 0.1094], ["Mo", 0.8492, 0.0109, 0.0557], ["S", 0.5152, 0.6782, 0.0016], ["S", 0.5154, 0.678, 0.1098], ["Mo", 0.6818, 0.1783, 0.0556], ["S", 0.3485, 0.8442, 0.0013], ["S", 0.3478, 0.8453, 0.1096], ["Mo", 0.8487, 0.5118, 0.0555], ["S", 0.5156, 0.178, 0.0013], ["S", 0.5145, 0.1782, 0.1094], ["Mo", 0.016, 0.8446, 0.055], ["S", 0.6824, 0.5114, 0.0014], ["S", 0.6817, 0.5114, 0.1095], ["Mo", 0.0156, 0.3457, 0.0558], ["S", 0.6824, 0.0112, 0.0018], ["S", 0.6824, 0.0117, 0.1096], ["O", 0.0127, 0.2961, 0.8179], ["O", 0.3387, 0.2889, 0.5062], ["B", 0.7213, 0.0693, 0.7412], ["B", 0.4927, 0.5719, 0.356], ["O", 0.4274, 0.873, 0.8438], ["O", 0.7784, 0.8399, 0.2838], ["B", 0.7895, 0.472, 0.3073], ["B", 0.5767, 0.8778, 0.6931], ["B", 0.311, 0.3105, 0.8178], ["B", 0.975, 0.9193, 0.7545], ["B", 0.7571, 0.3802, 0.632], ["O", 0.8986, 0.4527, 0.622], ["O", 0.3256, 0.7234, 0.2264], ["B", 0.928, 0.6667, 0.7514], ["O", 0.8403, 0.9338, 0.4323], ["O", 0.445, 0.6439, 0.7525], ["O", 0.2376, 0.8991, 0.7152], ["O", 0.1165, 0.7374, 0.2246], ["O", 0.6076, 0.0056, 0.7116], ["O", 0.0624, 0.3077, 0.6871], ["O", 0.5863, 0.8176, 0.8773], ["B", 0.8943, 0.7763, 0.6255], ["O", 0.2262, 0.5821, 0.5633], ["B", 0.5315, 0.3475, 0.5956], ["O", 0.0881, 0.6729, 0.5964], ["O", 0.5621, 0.8874, 0.2164], ["O", 0.9424, 0.4072, 0.4083], ["B", 0.8455, 0.8795, 0.557], ["B", 0.7208, 0.8474, 0.4089], ["B", 0.0698, 0.944, 0.3348], ["O", 0.404, 0.9598, 0.2459], ["O", 0.0037, 0.2396, 0.9007], ["B", 0.9639, 0.5945, 0.618], ["O", 0.4752, 0.7271, 0.5657], ["O", 0.9102, 0.7782, 0.7599], ["O", 0.4764, 0.2126, 0.6989], ["O", 0.7669, 0.9233, 0.5812], ["B", 0.0539, 0.3506, 0.4934], ["O", 0.898, 0.0776, 0.6651], ["O", 0.4216, 0.2455, 0.6199], ["O", 0.7159, 0.8086, 0.8138], ["O", 0.9062, 0.9862, 0.7703], ["B", 0.6158, 0.274, 0.7068], ["O", 0.3673, 0.7279, 0.4407], ["O", 0.1248, 0.5461, 0.2606], ["O", 0.7057, 0.0046, 0.7839], ["O", 0.6838, 0.8547, 0.6807], ["B", 0.9146, 0.4202, 0.3632], ["O", 0.1049, 0.0643, 0.31], ["O", 0.6685, 0.3833, 0.5999], ["B", 0.4595, 0.8295, 0.5876], ["B", 0.7861, 0.4089, 0.7653], ["O", 0.6205, 0.0424, 0.8902], ["B", 0.0605, 0.823, 0.2286], ["B", 0.4622, 0.7049, 0.4185], ["O", 0.5842, 0.525, 0.3707], ["O", 0.5478, 0.1982, 0.8558], ["B", 0.1951, 0.9932, 0.706], ["O", 0.8921, 0.8014, 0.579], ["B", 0.7043, 0.0036, 0.5799], ["O", 0.7169, 0.8369, 0.3612], ["O", 0.5032, 0.2165, 0.2638], ["O", 0.2805, 0.2341, 0.3603], ["O", 0.8751, 0.9032, 0.5109], ["B", 0.4041, 0.405, 0.5342], ["B", 0.5955, 0.7448, 0.8397], ["O", 0.211, 0.2448, 0.4355], ["O", 0.0991, 0.0046, 0.7331], ["O", 0.2724, 0.795, 0.7824], ["O", 0.2045, 0.2716, 0.8483], ["B", 0.3574, 0.9029, 0.8111], ["O", 0.7955, 0.4219, 0.3504], ["B", 0.4307, 0.857, 0.2289], ["O", 0.3362, 0.445, 0.2195], ["B", 0.2497, 0.1788, 0.4042], ["B", 0.0649, 0.5027, 0.4295], ["B", 0.2405, 0.9506, 0.3915], ["O", 0.8093, 0.5375, 0.7517], ["O", 0.9826, 0.0379, 0.2108], ["B", 0.2127, 0.6855, 0.5856], ["B", 0.2228, 0.2685, 0.482], ["B", 0.4251, 0.5542, 0.7884], ["O", 0.7683, 0.1366, 0.5627], ["O", 0.4188, 0.6165, 0.3806], ["O", 0.257, 0.5357, 0.6953], ["O", 0.729, 0.7525, 0.2073], ["O", 0.1303, 0.6388, 0.4138], ["B", 0.2151, 0.1983, 0.3184], ["B", 0.3579, 0.6047, 0.5527], ["O", 0.3954, 0.2536, 0.8182], ["O", 0.2502, 0.0815, 0.6689], ["O", 0.8468, 0.1827, 0.7289], ["B", 0.1193, 0.0685, 0.2141], ["B", 0.3777, 0.6455, 0.7124], ["O", 0.8728, 0.3906, 0.7946], ["O", 0.9283, 0.7723, 0.2442], ["B", 0.264, 0.7458, 0.4209], ["O", 0.926, 0.3117, 0.5121], ["O", 0.9043, 0.6638, 0.6398], ["B", 0.1208, 0.3371, 0.8503], ["B", 0.8382, 0.1737, 0.5215], ["O", 0.7655, 0.2813, 0.8931], ["O", 0.1707, 0.9144, 0.3499], ["B", 0.988, 0.375, 0.7876], ["B", 0.813, 0.8463, 0.3293], ["B", 0.7774, 0.9324, 0.7905], ["B", 0.1883, 0.7943, 0.7474], ["O", 0.6909, 0.5071, 0.296], ["B", 0.0075, 0.4916, 0.2877], ["O", 0.2551, 0.0622, 0.4169], ["O", 0.4926, 0.6113, 0.8301], ["B", 0.5433, 0.9136, 0.8702], ["O", 0.3591, 0.0276, 0.8076], ["O", 0.3012, 0.8792, 0.4087], ["B", 0.4546, 0.0928, 0.2539], ["B", 0.8417, 0.9709, 0.4782], ["O", 0.2276, 0.2026, 0.2101], ["O", 0.7176, 0.3141, 0.6736], ["O", 0.8906, 0.4968, 0.2747], ["B", 0.8217, 0.9342, 0.6669], ["O", 0.8892, 0.8609, 0.6588], ["B", 0.185, 0.6699, 0.2371], ["O", 0.1157, 0.2733, 0.5045], ["B", 0.9353, 0.1901, 0.6937], ["O", 0.2545, 0.3008, 0.2863], ["O", 0.1825, 0.4753, 0.8654], ["B", 0.6395, 0.1711, 0.8785], ["O", 0.3299, 0.8115, 0.596], ["O", 0.0563, 0.6807, 0.7445], ["O", 0.8148, 0.0759, 0.4877], ["O", 0.6609, 0.2932, 0.7522], ["O", 0.4416, 0.7692, 0.6877], ["O", 0.1197, 0.4652, 0.4651], ["O", 0.5983, 0.7748, 0.4335], ["O", 0.3697, 0.5069, 0.528], ["O", 0.3414, 0.4139, 0.7845], ["B", 0.4331, 0.1573, 0.8277], ["O", 0.1483, 0.9618, 0.2179], ["O", 0.0124, 0.4371, 0.33], ["O", 0.5034, 0.5638, 0.3077], ["O", 0.5069, 0.4248, 0.5641], ["O", 0.5741, 0.9548, 0.5989], ["O", 0.9341, 0.8505, 0.3441], ["B", 0.2737, 0.3164, 0.2392], ["O", 0.0824, 0.4486, 0.7531], ["B", 0.5998, 0.523, 0.3223], ["B", 0.3866, 0.1793, 0.6618], ["B", 0.1333, 0.428, 0.7131], ["B", 0.8151, 0.793, 0.2446], ["H", 0.3699, 0.5181, 0.2428], ["H", 0.6528, 0.7716, 0.2114], ["H", 0.9772, 0.1212, 0.2053], ["H", 0.6344, 0.9825, 0.2222], ["H", 0.9583, 0.1398, 0.8952], ["H", 0.2739, 0.5089, 0.8788], ["H", 0.7817, 0.3694, 0.8807], ["H", 0.9273, 0.261, 0.8989]]}, "structure_after_r2scan": {"lattice_angstrom": [[11.0, 0.0, 0.0], [-5.5, 9.526, 0.0], [0.0, 0.0, 28.764]], "sites_fractional": [["Mo", 0.2312, 0.6811, 0.0523], ["S", 0.8984, 0.3489, 0.9984], ["S", 0.8979, 0.3484, 0.1068], ["Mo", 0.3983, 0.0145, 0.0521], ["S", 0.0646, 0.6811, 0.998], ["S", 0.0647, 0.6819, 0.1066], ["Mo", 0.2326, 0.1816, 0.0526], ["S", 0.8979, 0.8483, 0.9979], ["S", 0.8983, 0.8473, 0.1064], ["Mo", 0.3978, 0.5143, 0.0523], ["S", 0.0663, 0.1811, 0.9989], ["S", 0.0651, 0.182, 0.1066], ["Mo", 0.5646, 0.8476, 0.0523], ["S", 0.231, 0.5144, 0.998], ["S", 0.2315, 0.5149, 0.1068], ["Mo", 0.5651, 0.3483, 0.0521], ["S", 0.232, 0.0152, 0.9978], ["S", 0.2319, 0.0144, 0.1063], ["Mo", 0.7313, 0.6812, 0.0522], ["S", 0.3982, 0.348, 0.9979], ["S", 0.3991, 0.3483, 0.1064], ["Mo", 0.8984, 0.0144, 0.0526], ["S", 0.5644, 0.681, 0.998], ["S", 0.5643, 0.6805, 0.1065], ["Mo", 0.7317, 0.1816, 0.0523], ["S", 0.3979, 0.8473, 0.998], ["S", 0.3978, 0.8478, 0.1065], ["Mo", 0.8978, 0.515, 0.0525], ["S", 0.5652, 0.1815, 0.9979], ["S", 0.5647, 0.1815, 0.1065], ["Mo", 0.0649, 0.8482, 0.052], ["S", 0.7317, 0.5149, 0.9979], ["S", 0.731, 0.5149, 0.1067], ["Mo", 0.0648, 0.3485, 0.0524], ["S", 0.732, 0.0146, 0.9982], ["S", 0.7314, 0.0147, 0.1067], ["O", 0.9675, 0.272, 0.8228], ["O", 0.3695, 0.358, 0.4993], ["B", 0.6772, 0.0505, 0.7505], ["B", 0.516, 0.6131, 0.3383], ["O", 0.3987, 0.8586, 0.8428], ["O", 0.7905, 0.8054, 0.2788], ["B", 0.7732, 0.4553, 0.307], ["B", 0.5161, 0.8676, 0.7009], ["B", 0.2723, 0.2969, 0.8274], ["B", 0.9365, 0.8964, 0.7498], ["B", 0.7387, 0.3976, 0.6413], ["O", 0.8823, 0.4772, 0.6362], ["O", 0.3339, 0.6885, 0.2362], ["B", 0.9188, 0.6583, 0.7463], ["O", 0.8658, 0.931, 0.4298], ["O", 0.3987, 0.6265, 0.7607], ["O", 0.2313, 0.9244, 0.7182], ["O", 0.1562, 0.7448, 0.2322], ["O", 0.5565, 0.9918, 0.7239], ["O", 0.006, 0.2981, 0.6914], ["O", 0.5613, 0.8137, 0.8793], ["B", 0.8577, 0.7862, 0.6308], ["O", 0.1951, 0.5898, 0.5883], ["B", 0.5188, 0.3735, 0.6016], ["O", 0.0862, 0.7062, 0.6252], ["O", 0.5623, 0.8284, 0.2093], ["O", 0.9457, 0.4837, 0.417], ["B", 0.8304, 0.8797, 0.5558], ["B", 0.7541, 0.8683, 0.4008], ["B", 0.1018, 0.9538, 0.3347], ["O", 0.4418, 0.9414, 0.2355], ["O", 0.9695, 0.2257, 0.9049], ["B", 0.9491, 0.6198, 0.6355], ["O", 0.439, 0.7266, 0.5699], ["O", 0.8898, 0.7598, 0.7604], ["O", 0.4496, 0.2205, 0.7], ["O", 0.7355, 0.9146, 0.573], ["B", 0.0659, 0.3711, 0.4857], ["O", 0.8293, 0.0753, 0.6659], ["O", 0.4052, 0.2587, 0.6205], ["O", 0.6838, 0.7834, 0.8171], ["O", 0.8593, 0.9546, 0.7659], ["B", 0.587, 0.2701, 0.7088], ["O", 0.3822, 0.7286, 0.4288], ["O", 0.1109, 0.5249, 0.2641], ["O", 0.6709, 0.9797, 0.7908], ["O", 0.6148, 0.85, 0.6775], ["B", 0.9203, 0.4799, 0.3709], ["O", 0.1337, 0.0746, 0.3115], ["O", 0.6566, 0.4241, 0.6125], ["B", 0.4405, 0.8434, 0.5877], ["B", 0.7594, 0.3983, 0.7677], ["O", 0.5669, 0.0236, 0.8976], ["B", 0.0777, 0.8088, 0.229], ["B", 0.4907, 0.7419, 0.4026], ["O", 0.5999, 0.5625, 0.3574], ["O", 0.5327, 0.1993, 0.858], ["B", 0.1686, 0.9971, 0.7033], ["O", 0.8752, 0.8101, 0.5838], ["B", 0.687, 0.0066, 0.569], ["O", 0.7656, 0.8657, 0.3535], ["O", 0.4223, 0.1306, 0.2782], ["O", 0.3345, 0.2583, 0.3506], ["O", 0.8767, 0.9021, 0.5109], ["B", 0.3904, 0.4302, 0.5401], ["B", 0.5641, 0.7308, 0.844], ["O", 0.2761, 0.3008, 0.4237], ["O", 0.0508, 0.9842, 0.7239], ["O", 0.2364, 0.7986, 0.7847], ["O", 0.1595, 0.2505, 0.8555], ["B", 0.3259, 0.8995, 0.815], ["O", 0.7927, 0.4543, 0.3541], ["B", 0.443, 0.8177, 0.2272], ["O", 0.3575, 0.4288, 0.208], ["B", 0.308, 0.2211, 0.3963], ["B", 0.0758, 0.5613, 0.4373], ["B", 0.2873, 0.9869, 0.3926], ["O", 0.8087, 0.524, 0.7464], ["O", 0.9821, 0.0126, 0.2091], ["B", 0.1993, 0.7068, 0.6069], ["B", 0.2599, 0.3189, 0.4695], ["B", 0.3827, 0.5376, 0.7966], ["O", 0.7645, 0.138, 0.5512], ["O", 0.4589, 0.6816, 0.3589], ["O", 0.2106, 0.5178, 0.7034], ["O", 0.7354, 0.711, 0.2029], ["O", 0.1532, 0.7011, 0.4265], ["B", 0.2538, 0.2062, 0.3119], ["B", 0.3152, 0.6004, 0.57], ["O", 0.3653, 0.2504, 0.8317], ["O", 0.2264, 0.0903, 0.6673], ["O", 0.8, 0.166, 0.7374], ["B", 0.1209, 0.0502, 0.2108], ["B", 0.3264, 0.6293, 0.7223], ["O", 0.8284, 0.3733, 0.803], ["O", 0.9395, 0.7392, 0.2379], ["B", 0.2953, 0.7816, 0.4215], ["O", 0.939, 0.3169, 0.507], ["O", 0.8763, 0.6843, 0.6503], ["B", 0.073, 0.3138, 0.8571], ["B", 0.8492, 0.1776, 0.5133], ["O", 0.7468, 0.255, 0.8925], ["O", 0.1992, 0.9294, 0.3557], ["B", 0.9438, 0.3562, 0.795], ["B", 0.8452, 0.8427, 0.3221], ["B", 0.7411, 0.9048, 0.7925], ["B", 0.1735, 0.807, 0.7452], ["O", 0.6633, 0.4658, 0.2891], ["B", 0.0002, 0.492, 0.293], ["O", 0.3106, 0.1074, 0.4142], ["O", 0.4564, 0.5974, 0.837], ["B", 0.5075, 0.9008, 0.8732], ["O", 0.3273, 0.0241, 0.8168], ["O", 0.3536, 0.9198, 0.41], ["B", 0.4248, 0.0347, 0.2573], ["B", 0.8583, 0.9718, 0.4747], ["O", 0.2251, 0.184, 0.2026], ["O", 0.6877, 0.2986, 0.6754], ["O", 0.8689, 0.4543, 0.2764], ["B", 0.7554, 0.9319, 0.6672], ["O", 0.8235, 0.8597, 0.6602], ["B", 0.1959, 0.6513, 0.2441], ["O", 0.1317, 0.2947, 0.4843], ["B", 0.8783, 0.1815, 0.6981], ["O", 0.28, 0.297, 0.2767], ["O", 0.1358, 0.4568, 0.8678], ["B", 0.6103, 0.1565, 0.8821], ["O", 0.3218, 0.8345, 0.6058], ["O", 0.0494, 0.6894, 0.7328], ["O", 0.8394, 0.0837, 0.48], ["O", 0.6295, 0.291, 0.7544], ["O", 0.381, 0.7576, 0.7002], ["O", 0.1277, 0.5036, 0.4673], ["O", 0.6228, 0.8115, 0.4206], ["O", 0.3075, 0.4862, 0.5497], ["O", 0.2995, 0.3971, 0.7932], ["B", 0.407, 0.155, 0.8359], ["O", 0.1556, 0.9483, 0.2178], ["O", 0.0248, 0.5003, 0.3399], ["O", 0.5078, 0.5689, 0.2921], ["O", 0.4961, 0.4481, 0.5687], ["O", 0.558, 0.972, 0.5862], ["O", 0.967, 0.8466, 0.3352], ["B", 0.2881, 0.3025, 0.2293], ["O", 0.0337, 0.4331, 0.76], ["B", 0.5936, 0.52, 0.3111], ["B", 0.364, 0.1889, 0.6619], ["B", 0.0826, 0.414, 0.7192], ["B", 0.8248, 0.7577, 0.2391], ["H", 0.3987, 0.5027, 0.2311], ["H", 0.6551, 0.7234, 0.2075], ["H", 0.97, 0.0901, 0.1997], ["H", 0.6332, 0.9233, 0.2022], ["H", 0.9511, 0.1304, 0.9056], ["H", 0.2203, 0.4915, 0.8858], ["H", 0.7805, 0.3355, 0.872], ["H", 0.8782, 0.2237, 0.9014]]}, "definitions": "The barrier for holes is the channel's valence edge less the insulator's, and that for electrons is the insulator's conduction edge less the channel's. By our own rule, the glass's valence edge passes over one filled level for every 20 anions, which in oxides usually puts it 0.2 to 0.7 eV under the highest, and with nitrogen can put it further. Its conduction edge passes over up to as many empty levels that are spread over fewer than ten atoms.", "notes_on_the_results": {"caveats": ["The barriers rest on the dipoles of the film's faces, which the potential and the assumed amount of hydrogen set, and the standard errors leave that out. The potential feels no long-range field, and nothing keeps a film unpolarised. So a stack's barriers are for the film's middle, between faces whose own can differ by up to 1 eV in the stacks that count. An insulator that is grown on a sheet may meet it quite differently, and its screening of the sheet's gap isn't included."]}, "run_times": ["r²SCAN and HSE06 on the channel in our DFT code, 2 runs (3 to 12 atoms): 8 to 30 s each on 16 vCPUs (AMD EPYC, Intel Xeon).", "melt, quench and vibrations of the glass with PET-MAD, 6 runs (130 atoms): 1,594 to 1,760 s each on 4 vCPUs (Intel Xeon).", "r²SCAN relaxation of the glass in our DFT code, 6 runs (130 atoms): 505 to 1,236 s each on 16 vCPUs (AMD EPYC, Intel Xeon).", "levels of the glass in our DFT code, once with HSE06 and twice with dielectric-dependent PBE0, 6 runs (130 atoms): 222 to 370 s each on 16 vCPUs (AMD EPYC, Intel Xeon).", "melt and quench of the film with PET-MAD, 16 runs (157 atoms): 2,784 to 7,481 s each on 4 vCPUs (AMD EPYC).", "relaxation of the sheet on the film with PET-MAD and D3, 16 runs (193 atoms): 458 to 1,107 s each on 4 vCPUs (AMD EPYC, Intel Xeon).", "r²SCAN+rVV10 relaxation of the stack in our DFT code, 16 runs (193 atoms): 52 to 157 s each on 16 vCPUs (AMD EPYC, Intel Xeon)."]}